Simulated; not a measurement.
{"material": "amorphous H₃₅C₂₇B₂₀N₁₈ at 2.820 g/cm³", "nominal_atomic_percent": {"B": 20.0, "C": 27.0, "H": 35.0, "N": 18.0}, "how_its_cells_were_made": "Learned potentials (NEPs) cooled 6 melts of about 133 atoms (starting temperature 4000 K) at 8.8 to 560 K/ps, at the stated density. Of several coolings of each, the amorphous one of lowest energy was annealed by the learned potential PET-MAD. The amorphous ones were 6 from NEP89. VASP, in r²SCAN+rVV10 without spin, then relaxed each glass's atoms at 0 K. Springs hindered gas molecules from forming while it was hot. The density is an input. So fast a quench leaves far more dangling bonds than a real film has, and the composition may really crystallise or unmix.", "cells": 6, "density": {"method": "It's an input.", "g_per_cm3": 2.82}, "pressure": {"method": "The static pressure at that density, in r²SCAN+rVV10 by our DFT code.", "known_error": "It was within 1.5 GPa of VASP's in 19 films. It depends on the quench, and isn't a prediction of a deposited film's stress.", "caution": "Some of these results are doubtful; see the notes after them.", "gpa": 45.0, "notes_on_the_results": {"caution": ["At this density the quenched network is strongly compressed, so the values below aren't those of a film that is free of stress."]}}, "thermal_conductivity": {"method": "Calculated by the harmonic theory of Allen and Feldman, in r²SCAN+rVV10 without spin, by our plane-wave PAW DFT code. That relaxed each cell's atoms again at its volume, to 0.003 eV/Å, and found its force constants by perturbation theory, at 500 eV and the k-point (¼, ¼, ¼). They were interpolated to 4×4×4 wavevectors, with the long-ranged forces of the Born charges. Those forces are left out in cells 2 and 6, where the filled and empty levels at that k-point, which may be a defect's, lie within 0.5 eV, and the levels there are smeared by 0.05 eV. A mode's diffusivity sums its couplings to the others by the heat flux, and we gave that sum's delta function a Gaussian's standard deviation of 2.6 to 2.7 meV, which is four spacings of the lower half of the modes. The modes have Bose–Einstein statistics, and the structure is frozen at every temperature. Anharmonicity, the long free paths of sound waves, any electrons' heat and a film's interfaces are left out.", "known_error": "It failed its check, and can read far too low. For 17 films of silicon nitride, silicon and carbon at room temperature, it gave a median 0.7 of the measured value, and 0.4 to 1.0 for eight in ten. It told them apart no better than one constant does. Hydrogenated silicon came out at a third of the measured value, and a bulk diamond-like carbon at under a tenth. Three carbon films read 0.8 to 1.5 at room temperature, and 0.4 to 0.9 at 100 K.", "numerical_tests": "In tests on ten networks' cells, more k-points moved the value at 300 K by 1% or less, and the Born charges' forces by up to 3%. Twice the atoms raised silicon's by 11%. VASP's force constants, with our own sum, agreed within about 1% in one cell.", "cautions": ["Some of these results are doubtful; see the notes after them."], "at_300_k_w_per_m_k": 1.8, "its_standard_error_over_the_cells": 0.04, "by_cell_at_300_k_w_per_m_k": {"1": 1.82, "2": 1.75, "3": 1.68, "4": 1.89, "5": 1.77, "6": 1.91}, "thermal_diffusivity_at_300_k_mm2_per_s": 0.784, "by_temperature_w_per_m_k": {"100 K": 0.455, "150 K": 0.842, "200 K": 1.21, "250 K": 1.53, "300 K": 1.8, "400 K": 2.22, "500 K": 2.5, "600 K": 2.69}, "notes_on_the_results": {"cautions": ["In cells 1, 2, 4, 5 and 6, halving or doubling the Gaussian changes the value at 300 K by 12 to 15%.", "In every cell, halving or doubling the Gaussian changes the value at 100 K by 29 to 43%."]}}, "minimum_thermal_conductivity": {"method": "Cahill and Pohl's formula, for comparison, with the speeds of sound from Voigt's averages of VASP's r²SCAN+rVV10 elastic constants. For those a learned potential proposed how the ions follow a strain.", "known_error": "For 17 films, the value at 300 K was a median 0.75 of the measured one, and 0.55 to 1.5 for eight in ten. It told them apart no better than one constant does.", "longitudinal_and_transverse_speeds_km_per_s": [14.2, 7.9], "at_300_k_w_per_m_k": 2.1, "at_high_temperature_w_per_m_k": 5.8}, "thermodynamics": {"method": "Our harmonic sums over the same r²SCAN+rVV10 modes of our DFT code, at constant volume.", "known_error": "They weren't checked against measurements. They leave out anharmonicity, expansion, the glass transition and the configurational entropy.", "heat_capacity_j_per_g_k": {"100 K": 0.0985, "150 K": 0.244, "200 K": 0.422, "250 K": 0.617, "300 K": 0.816, "400 K": 1.19, "500 K": 1.5, "600 K": 1.75}, "vibrational_entropy_at_300_k_j_per_k_and_mole_of_atoms": 3.65, "zero_point_energy_mev_per_atom": 225.0}, "vibrations": {"method": "Our sums over the same harmonic r²SCAN+rVV10 modes and Allen–Feldman diffusivities of our DFT code, with the cells pooled. A participation ratio is 1 where all atoms share a mode's energy equally.", "known_error": "They weren't checked against measurements. In four cells of various glasses, VASP's wavenumbers agreed within about 5 cm⁻¹ (root mean square). So small a cell describes the lowest band poorly, and overstates a localised mode's participation ratio.", "columns": ["per cent of the modes", "their mean diffusivity in mm²/s", "per cent of the conductivity at 300 K", "their mean participation ratio at Γ", "per cent of the infrared intensity at Γ, by the Born charges of cells 1, 3, 4 and 5"], "by_wavenumber_per_cm": {"0 to 200": [1.2, 2.982, 15.9, 0.23, 0.6], "200 to 400": [7.7, 1.125, 34.2, 0.37, 2.2], "400 to 600": [11.8, 0.78, 27.5, 0.39, 3.9], "600 to 800": [12.3, 0.563, 14.1, 0.38, 6.5], "800 to 1000": [11.8, 0.337, 4.9, 0.34, 8.6], "1000 to 1200": [15.1, 0.23, 2.4, 0.33, 15.0], "1200 to 1400": [16.2, 0.154, 0.9, 0.28, 18.6], "1400 to 1600": [10.1, 0.069, 0.1, 0.12, 11.4], "1600 to 1800": [2.0, 0.014, 0.0, 0.03, 2.9], "1800 to 2000": [0.2, 0.01, 0.0, 0.01, 1.5], "2000 to 2200": [0.3, 0.001, 0.0, 0.01, 0.7], "2200 to 2400": [0.5, 0.012, 0.0, 0.01, 2.3], "2400 to 2600": [0.5, 0.004, 0.0, 0.01, 3.7], "2600 to 2800": [0.8, 0.012, 0.0, 0.01, 3.8], "2800 to 3000": [0.7, 0.004, 0.0, 0.01, 2.9], "3000 to 3200": [2.5, 0.005, 0.0, 0.01, 4.5], "3200 to 3400": [3.2, 0.003, 0.0, 0.01, 5.0], "3400 to 3600": [2.5, 0.002, 0.0, 0.01, 4.6], "3600 to 3800": [0.5, 0.001, 0.0, 0.01, 1.1]}}, "dielectric_response": {"method": "Perturbation theory in r²SCAN+rVV10 by our DFT code, on a shifted 2×2×2 mesh, with the ions' part from the harmonic modes at Γ. One soft mode can dominate that part in a cell, so these are medians over cells 1, 3, 4 and 5.", "known_error": "These weren't checked against measurements, and defect levels in a quenched cell's gap can inflate them. In 16 cells the electronic constant was a median 7% above that of a method in VASP, and the static one 11%.", "electronic_dielectric_constant": 5.92, "static_dielectric_constant": 8.47, "mean_born_charges_e": {"B": 1.75, "C": -0.23, "H": 0.15, "N": -1.85}}, "run_times": ["r²SCAN+rVV10 relaxation, perturbation theory with a field and Allen–Feldman sums in our DFT code, 4 runs (132 to 134 atoms): 443 to 514 s each on 16 vCPUs (AMD EPYC).", "r²SCAN+rVV10 relaxation, perturbation theory and Allen–Feldman sums in our DFT code, 2 runs (132 to 134 atoms): 367 to 470 s each on 16 vCPUs (AMD EPYC)."]}